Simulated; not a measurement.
{"formula": "CsYSe2", "space_group": "P6_3/mmc", "property": "effective masses", "method": {"name": "r²SCAN+rVV10 without spin–orbit coupling or phonons, as the bare bands' conductivity masses, averaged over each edge's carriers at 300 K", "program": "The DFT code and BoltzTraP2 26.3.1", "known_error": "In our tests against HSE06 with spin–orbit coupling, r²SCAN's mean masses were 8% off for the electrons of 12 semiconductors and 13% off for the holes of nine, which were mostly too light."}, "notes": ["A carrier's mass is the harmonic mean over directions.", "The distance to the next band is the least at one k-point, among the states within 0.1 eV of the edge.", "Spin–orbit coupling splits a degenerate valence top, and can make the holes' density-of-states mass lighter.", "The remaining notes are on the crystal's structure and ground state.", "The gap in r²SCAN+rVV10 is typically 20 to 30% too narrow, by our tests."], "structure": {"cell": {"a": 4.212, "c": 16.603}, "sites": [["Cs", "2c", "1/3", "2/3", 0.25], ["Y", "2a", 0, 0, 0], ["Se", "4f", "1/3", "2/3", 0.5937]], "relaxed_in": "r²SCAN+rVV10", "starting_structure": "a calculated one from the Alexandria database"}, "values": {"electron_mass_mₑ": 0.5, "electron_masses_by_direction_mₑ": {"in the ab plane": 0.48, "along c": 0.56}, "electron_density_of_states_mass_mₑ": 1.2, "effective_density_of_conduction_states_at_300_K_per_cm3": 3.3e+19, "conduction_bottom_at": "M", "distance_to_the_next_conduction_band_eV": 0.26, "hole_mass_mₑ": 0.96, "hole_masses_by_direction_mₑ": {"in the ab plane": 0.65, "along c": 27}, "hole_density_of_states_mass_mₑ": 3.2, "effective_density_of_valence_states_at_300_K_per_cm3": 1.5e+20, "valence_top_at": "Γ", "distance_to_the_next_valence_band_eV": 0.0}, "ground_state": {"method": "r²SCAN+rVV10", "program": "dft", "energy_above_hull_meV_per_atom": 0, "magnetic_order": "none"}, "notes_on_the_results": {"notes": ["Two bands meet at the valence top, to within 5 meV."]}, "run_times": {"this_property": ["r²SCAN+rVV10 single point with band energies, 2 runs (8 atoms, 72 k-points): 14 s (bands at 28 k-points) and 23 s (bands at 70 k-points) on 4 vCPUs (Intel Xeon).", "r²SCAN+rVV10 single point with band energies, 4 runs (8 atoms, 72 k-points): from 8 s (bands at 181 k-points) to 19 s (bands at 320 k-points) on 16 vCPUs (Intel Xeon), summing to 53 s.", "BoltzTraP2, band interpolation and Boltzmann transport (8 atoms, 8 bands, 360 irreducible k-points): 23 s on 4 vCPUs (AMD EPYC).", "Together these used 18 vCPU-minutes."]}}